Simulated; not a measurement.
{"formula": "ZrCo4Zn8", "space_group": "I4/mmm", "property": "optical response and colour of a metal", "method": {"name": "r²SCAN", "program": "dft", "known_error": "In our tests on 21 metals, its reflectance near 633 nm missed the measured one by 4 percentage points in the median, but by 19 to 28 in copper, TiN and AuAl₂, and in an earlier test by 38 in VN."}, "notes": ["The spectrum is that of independent particles, without local fields or spin–orbit coupling. The free electrons' damping isn't calculated, but taken as 0.1 eV. The transitions between bands are smeared by 0.1 eV, and their lifetimes, which would smooth peaks and dips, are left out.", "A reflectance is a flat surface's at normal incidence, and the colour is that of its mirror reflection in daylight. They and ε are means over polarisations. The film is free-standing and has that mean ε, and the sunlight is AM1.5G. The sphere is far smaller than the wavelength, and a value for a range is a mean over photon energy.", "These are the figures of the magnetic order that is given, and can change much with that order. The plasma energy and colour can be far off if the moments are false.", "The lowest plasmon is taken as the first energy at which ε₁ rises through zero with an ε₂ under 2, or under 5 if that zero is sharp. The strongest peak of energy loss can lie far higher. Over 8 eV ε₁ often grazes zero, so the plasmon can be many eV wide, and another zero could have counted. Its energy hasn't been tested against measurement.", "The remaining notes are on the crystal's structure and ground state.", "r²SCAN puts the magnetic metals Cr, Fe and Co too low in energy beside many of their compounds, so one that has been made can seem unstable, most of all where that element is among its competing phases.", "r²SCAN can give a metal moments that are too large, or that the real one lacks, and can choose the wrong order."], "values": {"unscreened_plasma_energy_of_free_electrons_eV": 3.61, "least_unscreened_plasma_energy_over_polarisations_eV": 2.89, "polarisation_of_plasmon_and_onset": "across c", "lowest_plasmon_eV": 14.13, "interband_onset_eV": null, "reflectance_percent": {"450 nm": 52, "550 nm": 51, "633 nm": 56, "650 nm": 57}, "permittivity_at_633_nm": {"ε1": -2.2, "ε2": 20}, "interband_ε2": {"0.5 eV": 70, "0.75 eV": 50, "1 eV": 39, "1.25 eV": 28, "1.5 eV": 24, "2 eV": 19, "3 eV": 14, "5 eV": 8.2}, "plasmonic_quality_−ε1/ε2_at_633_nm": 0.11, "colour_CIELAB": {"L*": 77, "a*": 3, "b*": 1, "C*": 4}, "sunlight_absorbed_by_an_opaque_piece_percent": 41, "daylight_through_a_10_nm_film_percent": 26, "width_of_hyperbolic_range_eV": 0.0, "absorption_of_a_small_sphere_in_water_um2_per_um3": {"400 to 700 nm": 16, "700 to 1350 nm": 5.2}, "mean_interband_ε2_from_800_to_2500_nm": 40}, "structure": {"cell": {"a": 8.518, "c": 4.843}, "sites": [["Zr", "2a", 0, 0, 0], ["Co", "8f", 0.25, 0.25, 0.25], ["Zn", "8i", 0.3389, 0, 0], ["Zn", "8j", 0.2801, 0.5, 0]], "relaxed_in": "r²SCAN", "starting_structure": "a calculated one from the Alexandria database"}, "ground_state": {"method": "r²SCAN", "program": "dft", "energy_above_hull_meV_per_atom": 31, "magnetic_order": "ferromagnetic"}, "notes_on_the_results": {"notes": ["The free electrons' plasma energy is 3.61 eV (3.9 across c and 2.9 along c). The plasmon is given for light polarised across c, where the crystal conducts best. That polarisation's ε₁ first rises through zero at 3.01 eV, but with an ε₂ of 12 that is too damped to count as a plasmon. The lowest zero that is sharp, or has little loss, is the plasmon at 14.13 eV.", "For light polarised across c, the ε₂ of the transitions between bands is already over 1 at 0.3 eV, the lowest energy that is looked at, so no onset is given. A clear window, in which it stays under 1 just above the plasmon, is looked for only where the plasmon lies under 5 eV.", "At 633 nm, by axis, ε is −4.9 + 19i across c and 3.3 + 22i along c. Depending on the polarisation, it reflects 58% across c and 53% along c, a contrast of 6 points by the unrounded values.", "The absorption of a small sphere of it in water has no strong, clear peak between 0.5 and 5 eV, but rises to 64 μm² per μm³ by 5 eV. The sphere's plasmon needs ε₁ near −3.5 and a small ε₂.", "From 0.44 eV to 2.75 eV, ε₁ is negative for one polarisation and positive for another, and that is the widest of several such stretches. But to count as hyperbolic it has to be larger in size than ε₂ in both, and no such range is 0.05 eV wide. Within that stretch it comes nearest at 0.84 eV, where ε is −23 + 50i across c and 15 + 43i along c."]}, "run_times": {"this_property": ["r²SCAN single point with independent-particle optics (13 atoms, 640 k-points, 320-point k-mesh for the optics, 173 bands, k·p interpolation between the k-points, spin-polarised): 83 s on 16 vCPUs (Intel Xeon)."]}}